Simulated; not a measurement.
{"formula": "Ba4La2Ti3Nb2O18", "space_group": "R-3m", "property": "phonon spectrum", "method": {"name": "harmonic phonons by finite displacements in r²SCAN", "program": "Our DFT code for the forces and phonopy 4.13 for the interpolation, with our own scripts for the force constants and sums", "known_error": "In our tests of r²SCAN, 11 of 136 crystals with a measured structure had an imaginary mode, and in 7 crystals whose lowest mode was at 20i to 73i cm⁻¹, VASP's lay within 9 cm⁻¹ of it."}, "notes": ["The force constants are from frozen waves at 4 distinct wavevectors, on a superlattice that is at least 11 Å across.", "The LO–TO splitting is from Born charges and ε∞ found by perturbation theory in our DFT code with r²SCAN.", "The optical frequencies at Γ are without the shift of the longitudinal modes.", "The zone's boundary is listed only where a wave doubles the cell.", "The dispersion's lines are in the reciprocal axes of the conventional cell, and run from Γ up to the wave that doubles the primitive cell. A point with * is interpolated, which is least sure for the lowest branches, and can make a real mode imaginary. At ζ = 0 the longitudinal modes have their shift for that direction.", "A negative frequency is an imaginary one.", "Wavevectors q are in the reciprocal axes of the conventional cell.", "The remaining notes are on the crystal's structure and ground state.", "The gap in r²SCAN is typically 20 to 30% too narrow, by our tests."], "caution": "Some of these results are doubtful; see the notes after them.", "structure": {"cell": {"a": 5.668, "c": 41.591}, "sites": [["Ba", "6c", 0, 0, 0.1879], ["Ba", "6c", 0, 0, 0.3603], ["La", "6c", 0, 0, 0.0852], ["Ti", "3a", 0, 0, 0], ["Ti", "6c", 0, 0, 0.2778], ["Nb", "6c", 0, 0, 0.4468], ["O", "18h", 0.1627, 0.8373, 0.1333], ["O", "18h", 0.163, 0.837, 0.9717], ["O", "18h", 0.1645, 0.8355, 0.2523]], "relaxed_in": "r²SCAN", "starting_structure": "a calculated one from the Materials Project"}, "values": {"has_imaginary_modes": true, "most_imaginary_frequency_cm-1": -109, "most_imaginary_at": "Γ", "highest_frequency_cm-1": 838, "optical_frequencies_at_gamma_cm-1": [-109, -101, -101, -94, -54, -54, 60, 60, 74, 74, 78, 88, 89, 89, 106, 106, 110, 110, 111, 111, 119, 119, 128, 143, 143, 152, 156, 156, 159, 182, 182, 188, 188, 197, 198, 198, 207, 216, 230, 230, 251, 265, 265, 271, 271, 283, 288, 298, 298, 304, 345, 345, 368, 368, 368, 380, 380, 415, 415, 418, 426, 426, 439, 441, 456, 456, 462, 469, 470, 470, 529, 531, 531, 532, 532, 658, 658, 664, 664, 713, 748, 763, 833, 836], "highest_longitudinal_frequency_at_gamma_cm-1": 838, "frequencies_at_zone_boundary_cm-1": {"q = (0, 0, 3/2)": [-105, -102, -102, -98, -51, -51, 36, 36, 49, 49, 60, 74, 80, 80, 86, 86, 95, 100, 100, 105, 107, 116, 116, 120, 120, 128, 142, 142, 152, 153, 153, 173, 183, 183, 189, 189, 201, 201, 201, 203, 224, 224, 226, 252, 262, 262, 281, 281, 283, 299, 299, 303, 336, 336, 368, 374, 374, 379, 379, 414, 414, 418, 427, 427, 427, 437, 442, 456, 456, 463, 469, 470, 470, 531, 531, 532, 532, 658, 658, 664, 664, 682, 715, 754, 766, 833, 838], "q = (1/2, 0, 1/2)": [-53, 30, 34, 42, 53, 61, 66, 67, 71, 82, 84, 92, 95, 96, 101, 101, 111, 112, 112, 113, 116, 134, 140, 141, 154, 156, 161, 166, 168, 169, 186, 189, 193, 203, 214, 215, 226, 230, 238, 245, 250, 251, 252, 271, 279, 285, 288, 308, 308, 318, 322, 329, 330, 333, 333, 339, 346, 356, 358, 383, 385, 400, 420, 428, 436, 442, 450, 459, 462, 464, 466, 474, 490, 517, 524, 524, 550, 558, 659, 666, 700, 738, 740, 746, 778, 816, 818], "q = (0, 1/2, 1)": [-51, 27, 29, 38, 60, 66, 67, 70, 74, 80, 83, 83, 86, 97, 103, 109, 111, 112, 113, 117, 118, 121, 138, 145, 146, 156, 164, 170, 171, 173, 186, 188, 196, 196, 212, 215, 222, 231, 238, 242, 255, 257, 258, 268, 270, 286, 298, 300, 307, 318, 318, 324, 327, 337, 339, 346, 347, 350, 358, 382, 386, 401, 423, 428, 433, 436, 456, 459, 459, 465, 466, 475, 490, 516, 523, 524, 550, 558, 659, 666, 700, 738, 743, 743, 778, 817, 817]}, "dispersion_cm-1": {"(ζ, 0, 0)": {"ζ = 0": [-109, -101, -94, -54, -54, 0, 0, 0, 51, 60, 60, 74, 78, 82, 88, 89, 106, 106, 110, 110, 111, 111, 119, 119, 128, 143, 143, 152, 154, 155, 159, 182, 182, 185, 188, 197, 198, 198, 207, 216, 229, 230, 251, 264, 265, 271, 271, 283, 288, 298, 298, 304, 345, 345, 368, 368, 368, 377, 380, 414, 415, 418, 426, 426, 439, 441, 448, 456, 456, 462, 469, 470, 470, 529, 531, 531, 532, 590, 658, 658, 664, 713, 748, 760, 763, 833, 836], "ζ = 3/4*": [-77, -60, -47, -12, 51, 55, 64, 69, 69, 76, 80, 87, 90, 91, 96, 102, 103, 112, 113, 114, 117, 118, 126, 126, 131, 148, 151, 162, 163, 163, 177, 182, 185, 192, 205, 208, 215, 219, 219, 225, 235, 241, 251, 263, 269, 279, 280, 281, 289, 294, 298, 312, 334, 336, 353, 357, 359, 370, 375, 397, 405, 411, 428, 432, 433, 439, 450, 453, 458, 467, 467, 479, 485, 497, 528, 528, 556, 575, 659, 665, 700, 713, 738, 754, 772, 827, 829], "ζ = 3/2": [-51, 27, 29, 38, 60, 66, 67, 70, 74, 80, 83, 83, 86, 97, 103, 109, 111, 112, 113, 117, 118, 121, 138, 145, 146, 156, 164, 170, 171, 173, 186, 188, 196, 196, 212, 215, 222, 231, 238, 242, 255, 257, 258, 268, 270, 286, 298, 300, 307, 318, 318, 324, 327, 337, 339, 346, 347, 350, 358, 382, 386, 401, 423, 428, 433, 436, 456, 459, 459, 465, 466, 475, 490, 516, 523, 524, 550, 558, 659, 666, 700, 738, 743, 743, 778, 817, 817]}, "(ζ, ζ, 0)": {"ζ = 0": [-109, -101, -94, -54, -54, 0, 0, 0, 51, 60, 60, 74, 78, 82, 88, 89, 106, 106, 110, 110, 111, 111, 119, 119, 128, 143, 143, 152, 154, 155, 159, 182, 182, 185, 188, 197, 198, 198, 207, 216, 229, 230, 251, 264, 265, 271, 271, 283, 288, 298, 298, 304, 345, 345, 368, 368, 368, 377, 380, 414, 415, 418, 426, 426, 439, 441, 448, 456, 456, 462, 469, 470, 470, 529, 531, 531, 532, 590, 658, 658, 664, 713, 748, 760, 763, 833, 836], "ζ = 1/3*": [38, 44, 48, 53, 54, 70, 75, 76, 77, 86, 96, 97, 101, 103, 105, 106, 114, 116, 117, 119, 120, 132, 137, 138, 151, 155, 166, 170, 173, 186, 194, 203, 206, 227, 227, 231, 232, 233, 237, 247, 250, 251, 269, 270, 273, 275, 283, 290, 301, 302, 314, 319, 323, 334, 340, 341, 366, 366, 371, 381, 382, 384, 390, 428, 428, 443, 443, 451, 462, 462, 472, 488, 504, 504, 524, 526, 551, 560, 661, 661, 707, 735, 735, 764, 764, 811, 813], "ζ = 1/2": [-51, 27, 29, 38, 60, 66, 67, 70, 74, 80, 83, 83, 86, 97, 103, 109, 111, 112, 113, 117, 118, 121, 138, 145, 146, 156, 164, 170, 171, 173, 186, 188, 196, 196, 212, 215, 222, 231, 238, 242, 255, 257, 258, 268, 270, 286, 298, 300, 307, 318, 318, 324, 327, 337, 339, 346, 347, 350, 358, 382, 386, 401, 423, 428, 433, 436, 456, 459, 459, 465, 466, 475, 490, 516, 523, 524, 550, 558, 659, 666, 700, 738, 743, 743, 778, 817, 817]}, "(0, 0, ζ)": {"ζ = 0": [-109, -101, -101, -94, -54, -54, 0, 0, 0, 60, 60, 74, 74, 88, 89, 89, 95, 106, 110, 110, 111, 111, 119, 119, 122, 128, 143, 143, 155, 155, 159, 160, 182, 182, 188, 188, 197, 198, 198, 207, 225, 230, 230, 251, 265, 265, 271, 271, 283, 298, 298, 304, 345, 345, 368, 368, 368, 380, 380, 415, 415, 418, 425, 426, 426, 439, 443, 456, 456, 462, 469, 470, 470, 531, 531, 532, 532, 658, 658, 664, 664, 682, 713, 758, 763, 833, 838], "ζ = 3/4*": [-107, -101, -101, -96, -52, -52, 23, 23, 35, 56, 56, 77, 77, 85, 88, 88, 95, 104, 104, 105, 114, 114, 114, 119, 119, 128, 143, 143, 153, 154, 154, 169, 183, 183, 188, 188, 199, 199, 199, 205, 225, 227, 227, 252, 263, 263, 277, 277, 283, 298, 298, 303, 340, 340, 368, 371, 371, 380, 380, 415, 415, 418, 426, 427, 427, 438, 442, 456, 456, 462, 469, 470, 470, 531, 531, 532, 532, 658, 658, 664, 664, 682, 714, 756, 764, 833, 838], "ζ = 3/2": [-105, -102, -102, -98, -51, -51, 36, 36, 49, 49, 60, 74, 80, 80, 86, 86, 95, 100, 100, 105, 107, 116, 116, 120, 120, 128, 142, 142, 152, 153, 153, 173, 183, 183, 189, 189, 201, 201, 201, 203, 224, 224, 226, 252, 262, 262, 281, 281, 283, 299, 299, 303, 336, 336, 368, 374, 374, 379, 379, 414, 414, 418, 427, 427, 427, 437, 442, 456, 456, 463, 469, 470, 470, 531, 531, 532, 532, 658, 658, 664, 664, 682, 715, 754, 766, 833, 838]}}, "density_of_states": {"bin_width_cm-1": 50, "percent_of_modes": [3, 11, 13, 10, 9, 9, 8, 6, 7, 7, 3, 2, 0, 3, 4, 2, 2], "percent_imaginary": 2.4}, "mean_frequency_cm-1": null, "zero_point_energy_meV_per_atom": null, "vibrational_entropy_J_per_K_mol_atoms": null, "isochoric_heat_capacity_J_per_K_mol_atoms": null}, "ground_state": {"method": "r²SCAN", "program": "our DFT code", "energy_above_hull_meV_per_atom": 22, "magnetic_order": "none"}, "notes_on_the_results": {"notes": ["There are imaginary modes at 4 of the 4 wavevectors that were calculated. The lowest calculated mode is 109i cm⁻¹ at Γ. It has 100% of its kinetic energy on O, and moves the atoms mostly perpendicular to c. O moves furthest. So the crystal would distort at 0 K, unless zero-point motion prevents it. Heat can make such a structure stable, which harmonic phonons can't show.", "The sums over the modes don't count as values, since they need every mode to be real. With every imaginary mode, which is 2.4% of all, taken as a real one of the same size, the sums over the zone give a mean frequency of 304 cm⁻¹, a zero-point energy of 56.5 meV per atom, and at 298 K an entropy of 25.0 and a heat capacity of 20.2 J/(K·mol of atoms). The lowest gap in the spectrum runs from 778 to 811 cm⁻¹."]}, "run_times": {"this_property": ["Our DFT code, r²SCAN single point, 91 runs: from 14 s (29 atoms, 128 k-points) to 1.9 min (58 atoms, 64 k-points) on 16 vCPUs, summing to 1.8 h.", "Our DFT code, r²SCAN DFPT permittivity and Born charges with their ground state (29 atoms, 49 k-points, further k-points of its own for the field's response): 32 s on 16 vCPUs (AMD EPYC).", "phonopy, phonon spectrum and thermal properties from given force constants (29 atoms): 11 s on 4 vCPUs (AMD EPYC).", "phonopy, phonon density of states from given force constants (29 atoms): 4 s on 4 vCPUs (AMD EPYC).", "phonopy, phonon dispersion from given force constants (29 atoms): 2 s on 4 vCPUs (AMD EPYC).", "Together these used 29 vCPU-hours."]}}